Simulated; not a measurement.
{"formula": "InV(BF4)F2", "space_group": "P1", "property": "relaxed structure and formation energy", "method": {"name": "r²SCAN+U+rVV10 (U = 1 eV on V)", "program": "dft", "known_error": "On oxides and halides with a U in our tests, it missed measured formation enthalpies by 0.03 eV per atom and volumes by 2% on average; but in 131 F-rich crystals, r²SCAN+rVV10, mostly without a U, made every volume smaller than the measured one, by 6% on average. Its competing phases and elements may have used any of our builds. Put on one zero, their energies agreed within 0.13 meV per atom in nine of ten, but about one magnetic run in fifty ended in another state."}, "notes": ["A learned potential took the relaxation's first steps, and DFT finished it. No distortion of lower symmetry was looked for, except any that an order of spins or orbitals brings, so the crystal may be unstable against one.", "The hull is built from a list of measured and predicted phases of these elements, in the same method. Most of those were relaxed by a learned potential and then loosely by DFT, which in a few left the potential's cell as it was.", "The energies of the metals with a U, and of O₂, F₂ and Cl₂, each have a shift that is fitted to measured formation enthalpies.", "In our tests on fluorides of Cr and Co, the method favoured the metal's higher valence by about 0.2 eV per metal atom, which bears on the energy above the hull.", "A label such as F1 counts that element's sites, in the structure's order.", "The formation energy is relative to fcc In, V's fitted energy, α-rhombohedral B and F₂'s fitted energy.", "Our list of phases has no other structure of this formula, so none was compared.", "In our tests on five chlorides and bromides, the gap in r²SCAN with a U was up to 1.5 eV too narrow. We have tested no fluoride, whose gap may be several eV too narrow.", "r²SCAN+U+rVV10 can choose the wrong magnetic order, or give one to a crystal that really has none."], "caution": "Some of these results are doubtful; see the notes after them.", "structure": {"cell": {"a": 4.737, "b": 5.446, "c": 5.947, "alpha": 87.36, "beta": 85.99, "gamma": 66.5}, "sites": [["In", "1a", 0, 0, 0], ["V", "1a", 0.2777, 0.299, 0.4148], ["B", "1a", 0.6987, 0.6729, 0.5196], ["F", "1a", 0.0254, 0.0971, 0.358], ["F", "1a", 0.4634, 0.5836, 0.5056], ["F", "1a", 0.4974, 0.2093, 0.1134], ["F", "1a", 0.58, 0.9405, 0.5802], ["F", "1a", 0.8707, 0.6397, 0.3092], ["F", "1a", 0.9098, 0.5139, 0.6762]], "relaxed_in": "r²SCAN+U+rVV10 (U = 1 eV on V)", "before_relaxation": {"source": "a calculated one from the Alexandria database", "space_group": "P1", "cell": {"a": 5.024, "b": 5.328, "c": 6.358, "alpha": 88.71, "beta": 86.4, "gamma": 65.96}, "sites": [["In", "1a", 0, 0, 0], ["V", "1a", 0.3018, 0.2911, 0.409], ["B", "1a", 0.7232, 0.6561, 0.5239], ["F", "1a", 0.0963, 0.0514, 0.3393], ["F", "1a", 0.5054, 0.5531, 0.5304], ["F", "1a", 0.524, 0.2327, 0.1257], ["F", "1a", 0.6005, 0.937, 0.5825], ["F", "1a", 0.8684, 0.6235, 0.3194], ["F", "1a", 0.9432, 0.5015, 0.6638]]}}, "values": {"formation_energy_eV_per_atom": -2.665, "energy_above_hull_meV_per_atom": 146, "band_gap_eV": 2.42, "gap_is_direct": true, "least_direct_gap_eV": 2.42, "density_g_per_cm3": 3.44, "volume_Å3_per_atom": 15.59, "magnetic_order": "ferromagnetic", "kind_of_order_is_decided_in_this_method": false, "net_moment_μB_per_formula_unit": 3.0, "dimensions_of_bonding": 2, "is_polar": true, "nearest_neighbours_Å": {"B–F": 1.39, "V–F": 1.97, "In–F": 2.24}, "neighbours": {"In": "3 F (1 at 2.24, 1 at 2.26 and 1 at 2.84 Å, the nearest two 78° apart) [InF₃, with angles of 68, 74 and 78°; 1 more F at 3.12 Å]", "V": "6 F at 1.97 to 2.23 Å [VF₆ octahedron, uneven bonds, angles 61 to 105°]", "B": "4 F (2 at 1.39, 1 at 1.41 and 1 at 1.42 Å)", "F1 and F3": "1 V at 1.97 to 1.99 Å and 1 In at 2.24 to 2.26 Å (V–F–In 118 to 133°)", "F2, F4 and F6": "1 B at 1.39 to 1.41 Å and 1 V at 2.15 to 2.23 Å (B–F–V 95 to 154°)", "F5": "1 B at 1.42 Å, 1 V at 2.18 Å (B–F–V 96°) and 1 In at 2.84 Å"}, "shortest_distances_of_other_pairs_Å": {"In–V": 3.61}, "lowest_mixture_of_other_formulas": [{"formula": "InBF4", "space_group": "Pnma", "share_of_atoms": 0.667, "formation_energy_eV_per_atom": -2.719, "structure_is_from": "the Materials Project"}, {"formula": "VF2", "space_group": "P4_2/mnm", "share_of_atoms": 0.333, "formation_energy_eV_per_atom": -2.994, "structure_is_from": "the Materials Project"}], "energy_above_that_mixture_meV_per_atom": 146}, "notes_on_the_results": {"notes": ["The lowest orders that were compared lie within 1 meV per magnetic atom of each other, so in this method the crystal would order only below about 10 K, if at all, unless other pairs of spins couple more strongly.", "Through its 3 F, In shares corners with 3 V and 1 B. Through its 6 F, V shares an edge with 1 B, and corners with 3 In and 2 B. Through its 4 F, B shares an edge with 1 V, and corners with 1 In and 2 V.", "The strongest bonds, judged by their lengths, form layers, and the shortest contact between those is In–F at 3.22 Å.", "The magnetic order is undecided, since the lowest states are too close to rank with confidence.", "Occupations of the d shells' natural orbitals, out of 1 for each spin, with U = 1 eV on V: V, majority 1.00 × 2, 0.99, 0.12, 0.09 and minority 0.10, 0.08, 0.04, 0.03 × 2.", "The band gap is direct, at the zone-boundary point k = (0, 0.5, 0). Both edges of the gap belong to the majority spin. The valence bands are as high at the zone-boundary point k = (0, 0.5, 0.5), to within 0.01 eV. Here k is in the reciprocal axes of the conventional cell."]}, "run_times": {"relaxation_and_ground_state": ["The learned potential PET-OMat, first guess at the structure, which DFT may not use (9 atoms): 8 s on 4 vCPUs (Intel Xeon).", "r²SCAN+U+rVV10 single point, 6 runs (9 atoms): from 8 s (48 k-points, light settings) to 21 s (60 k-points, spin-polarised) on 4 vCPUs (AMD EPYC), summing to 81 s.", "r²SCAN+U+rVV10 single point, 7 runs (18 atoms, spin-polarised, light settings): from 7 s (24 k-points) to 9 s (32 k-points) on 16 vCPUs (AMD EPYC), summing to 55 s.", "r²SCAN+U+rVV10 relaxation, 5 runs (spin-polarised): from 12 s (9 atoms, 72 k-points, 2 steps) to 33 s (18 atoms, 144 k-points, 2 steps) on 16 vCPUs (AMD EPYC), summing to 2.0 min.", "r²SCAN+U+rVV10 single point with band energies, 2 runs (9 atoms, 288 k-points, spin-polarised): 21 s (bands at 22 k-points) and 34 s (bands at 197 k-points) on 16 vCPUs (AMD EPYC).", "Together these used 67 vCPU-minutes."]}}